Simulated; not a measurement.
{"what": "the Al 2p, Ti 2p and O 1s XPS lines at a defect", "defect": "Al in place of N", "place": "2.0 Å from the electrode's outer plane at interface 1", "stack": "amorphous SiO₂ between TiN(001) electrodes with 1.7 more O per nm²", "series": ["XPS lines: The electrode's outermost N site at interface 1, in a stack of amorphous SiO₂ between TiN(001) electrodes with 1.7 more O per nm², by what takes it"], "model": "The clean cell has 266 atoms and an area of 116 Å², with sides of 10.8 and 10.8 Å. It repeats the electrode and the oxide with no vacuum, so it's a shorted capacitor with two interfaces, whose outer planes of metal are 20.8 Å apart. The electrode is 5 atomic planes of rock-salt TiN(001). It has r²SCAN's lattice. The oxide has 2 O atoms beyond its formula for each interface. The learned potential PET-MAD melted the oxide and cooled it over 19 ps to its bulk's density, with springs that kept the electrode whole, the silica fully bonded and the layers from mixing. r²SCAN took the lowest of 2 such stacks, tried 14 local disturbances on it (none of the last round lowered it by over 0.06 eV), and relaxed its atoms and period. It is one model, and a real interface has many structures. A barrier comes from a straight line through the oxide's inner potentials, extended towards the metal, though in a glass they can bend. ", "method": "XPS binding energies by ΔSCF in VASP 6.6.1, with plane waves to 420 eV and PAW potentials, in the meta-GGA r²SCAN, the meta-GGA LAK and the GGA PBEsol, each self-consistent. A binding energy is the total energy with one core electron taken from one atom, less the ground state's, with the atoms held. The valence electrons relax about the hole. The hole is spherical and has no spin, and the other core electrons are frozen, so there are no multiplets, spin–orbit splittings, satellites or widths. The structures were relaxed beforehand in our DFT code's r²SCAN. The runs have the one k-point (¼, ¼, 0), 0.2 eV of Gaussian smearing and no spin. The electron goes to the Fermi level, so the cell stays neutral. The hole's periodic images are removed by this study's own model of a Gaussian charge between grounded plates, with the oxide's calculated optical permittivity. The metal's electrons screen the hole, partly on its own atom, whose gain is counted in the bands within about 1 eV of the Fermi level. Holes are made only in the metal and within about 5.5 Å of it, since in so small a cell a further one and its images can pull the oxide's conduction band down to the Fermi level. The defect has the lowest form that a search found near its site, from starts that were built by rule or proposed by learned potentials. It's named as it was built, and its bonds show what it became. Only a few of the added and near atoms have a hole. Most near ones were picked for a bond to an added atom or for the largest change of their potential in our DFT code, so they aren't typical. The Fermi level sets its charge. Its own images are removed by that model too, with the static permittivity and a charge that is fitted to the far atoms' levels. The PAW files are Al_GW, N, O, Si_GW and Ti_sv. Where mixing didn't settle, a run went on by direct minimisation, and any error from FEXCP is that first try's.", "known_errors": "Against measurements, this study's HSE06 values (r²SCAN's at metals) were off on average by 0.32 eV (28.4%) in 55 shifts of atoms at interfaces or defects (with the right sign in 50 of the 51 of 0.3 eV or more), 0.33 eV (12.1%) in 16 shifts between layers (with the right sign in 16 of the 16 of 0.3 eV or more) and 0.42 eV (42% of a typical shift of 1 eV) in 38 lines counted from another element's or from a metal's Fermi level. Our marks are 25% with nine right signs in ten for each of the first two groups, and 0.5 eV for the third. By those, the first misses. Without GeO₂'s values, whose miss led us to change Ge's PAW file, the first group was 0.29 eV (26.6%) off, and the first misses. 49 more measured values have no calculated one. A measured peak's assignment to a bonding is itself often inferred, and some were measured on another shell, as Ga's and Ge's 3d. Of the shifts in the first two groups, O's 12 were 0.50 eV (32.1%) off. As a test of the frozen core, HSE06's shifts between gas molecules were set against all-electron ΔSCF in PySCF: Al 2p was, on average over 2 shifts, 0.15 eV (12%) off; Ti 2p was, in one shift, 0.29 eV (7%) too large; O 1s was, on average over 15 shifts, 0.02 eV (1%) off. The oxide's binding energies include this model's interface dipole, and are probably too high: against 18 measurements, such stacks' barriers for electrons in our DFT code's HSE06 were 0.8 eV off on average (25%) with oxidised interfaces and 1.3 eV (42%) with stoichiometric ones, mostly too low. In r²SCAN, in two stacks on Ru, a 4 × 4 mesh of k-points lowered the metal's line by 0.12 to 0.13 eV, which can be most of a metal atom's shift, and six of the oxide's by up to 0.06 eV (6% of a shift of 1 eV). In four stacks, twice the area moved eight of the oxide's lines by −0.07 to +0.12 eV. It raised most those whose hole draws part of an electron into the oxide, as happens where the barrier is low. ", "notes": ["With the defect, Al267 lies 2.0 Å from the site of N113, on which it was put."], "conventions": "A shift is positive where the binding energy is higher, and counts from a layer's mean line in the clean stack: Ti 2p from that of the electrode and O 1s from that of the amorphous SiO₂. A mean line is that of the layer's regular inner atoms, with their mean initial state and the mean screening of up to three of them. In the oxide they are those 3 to 5.5 Å from the metal, which screens them more than it would a thick film, and so unevenly that this zero is uncertain by a few tenths of an eV. A shift's initial-state part is that of the core's Kohn–Sham level in the ground state, and its final-state part is the rest, which comes from how the hole is screened. Each binding energy is calculated as a difference from the same line in a gas, and put on an absolute scale by the measured Al 2p at 79.33 eV in Al(C₅H₇O₂)₃ (as given in Schaaf, Lawrence Berkeley Laboratory preprint LBL-4176, 1975, on an old scale that is probably about 0.2 eV low), Ti 2p₃/₂ at 465.4 eV in TiCl₄ (as given in Kahk, Faraday Discuss., 236, 364, 2022) and O 1s at 539.9 eV in H₂O (as given in Huang, J. Chem. Theory Comput., 20, 7990, 2024). A shift uses no measured value. Bader charges are our DFT code's, in r²SCAN, without the hole. Atoms keep their numbers in the clean stack. A depth counts from the plane that divides two layers, which an interface's own atoms can lie on either side of. Added atoms follow the last. A change is an atom's binding energy with the defect, less its own in the clean stack. Places in Å count from the defect's centre, with z across the layers.", "mean_lines_of_the_clean_stack": [{"line": "Ti 2p", "layer": "electrode", "inner_atoms": 13, "of_which_a_hole_counts_in_the_mean": 1, "shift_eV": "the zero", "Ti 2p₃/₂ binding energy from the Fermi level, eV": {"r²SCAN": 455.09, "LAK": 454.97, "PBEsol": 455.55}, "standard_deviation_of_their_initial_state_shifts_in_PBEsol_eV": 0.05}, {"line": "O 1s", "layer": "amorphous SiO₂", "inner_atoms": 26, "of_which_a_hole_counts_in_the_mean": 3, "shift_eV": "the zero", "O 1s binding energy from the Fermi level, eV": {"r²SCAN": 532.74, "LAK": 532.86, "PBEsol": 532.63}, "standard_deviation_of_their_initial_state_shifts_in_PBEsol_eV": 0.2, "part of the line that is screening by the other layers, in the continuum model, eV": -0.71}], "the_same_atoms_in_the_clean_stack": [{"atom": "Ti118", "place": "in the electrode's outer plane at interface 1", "bonds_angstrom": {"O263": 1.879, "N114": 2.08, "N108": 2.092, "N113": 2.16, "N107": 2.173, "N84": 2.321}, "bader_charge": 2.05, "Ti 2p shift, eV": {"r²SCAN": 0.92, "LAK": 0.97, "PBEsol": 0.78}, "parts_of_PBEsol's_shift_eV": {"initial_state": 0.74, "final_state": 0.04}, "Ti 2p₃/₂ binding energy from the Fermi level, eV": {"r²SCAN": 456.01, "LAK": 455.94, "PBEsol": 456.33}}, {"atom": "O263", "place": "2.1 Å into the amorphous SiO₂ from the electrode's outer plane at interface 1", "bonds_angstrom": {"Si160": 1.591, "Ti118": 1.879}, "bond_angles_degrees": [151], "bader_charge": -1.48, "O 1s shift, eV": {"r²SCAN": -1.86, "LAK": -1.89, "PBEsol": -1.76}, "parts_of_PBEsol's_shift_eV": {"initial_state": -0.61, "final_state": -1.15}, "O 1s binding energy from the Fermi level, eV": {"r²SCAN": 530.88, "LAK": 530.97, "PBEsol": 530.87}, "its_gain_of_electrons_with_the_hole_in_r²SCAN": -0.01}], "with_the_defect": [{"place": "2.0 Å into the amorphous SiO₂ from the electrode's outer plane at interface 1", "new_bonds_angstrom": {"Ti125–Al267": 2.99, "O208–Al267": 1.79, "O263–Al267": 1.82}, "atoms_with_a_hole": [{"atom": "Al267", "which": "added", "place": "2.0 Å into the amorphous SiO₂ from the electrode's outer plane at interface 1", "bonds_angstrom": {"O208": 1.794, "O263": 1.824, "Ti125": 2.987}, "bond_angles_degrees": [94, 99, 152], "bader_charge": 0.9, "Al 2p binding energy from the Fermi level, eV": {"r²SCAN": 73.41, "LAK": 73.44, "PBEsol": 73.66}, "its_gain_of_electrons_with_the_hole_in_r²SCAN": 0.06}, {"atom": "Ti118", "which": "2.8 Å from the defect's centre", "place": "in the electrode's outer plane at interface 1", "bonds_angstrom": {"N108": 1.935, "N84": 2.061, "N114": 2.094, "N107": 2.141, "O263": 2.225}, "bader_charge": 1.73, "Ti 2p shift, eV": {"r²SCAN": -0.01, "LAK": 0.02, "PBEsol": -0.08}, "parts_of_PBEsol's_shift_eV": {"initial_state": -0.08, "final_state": 0.0}, "Ti 2p₃/₂ binding energy from the Fermi level, eV": {"r²SCAN": 455.08, "LAK": 454.99, "PBEsol": 455.47}, "change_eV": {"r²SCAN": -0.93, "LAK": -0.95, "PBEsol": -0.86}, "parts_of_PBEsol's_change_eV": {"initial_state": -0.82, "final_state": -0.04}}, {"atom": "O263", "which": "bonded to the added Al", "place": "2.2 Å into the amorphous SiO₂ from the electrode's outer plane at interface 1", "bonds_angstrom": {"Si160": 1.619, "Al267": 1.824, "Ti118": 2.225}, "bond_angles_degrees": [88, 126, 138], "bader_charge": -1.69, "O 1s shift, eV": {"r²SCAN": -0.74, "LAK": -0.79, "PBEsol": -0.63}, "parts_of_PBEsol's_shift_eV": {"initial_state": 0.27, "final_state": -0.9}, "O 1s binding energy from the Fermi level, eV": {"r²SCAN": 532.0, "LAK": 532.07, "PBEsol": 531.99}, "its_gain_of_electrons_with_the_hole_in_r²SCAN": 0.0, "change_eV": {"r²SCAN": 1.13, "LAK": 1.1, "PBEsol": 1.13}, "parts_of_PBEsol's_change_eV": {"initial_state": 0.88, "final_state": 0.25}}], "near_atoms_angstrom": {"Al267": [0.0, 0.0, 0.0], "O208": [1.7, 0.22, 0.53], "O263": [-0.43, 1.76, 0.2], "Ti118": [-0.36, 1.93, -2.02], "Ti125": [-2.04, -0.74, -2.05], "Ti117": [2.34, 0.18, -1.98], "Si160": [-0.1, 2.69, 1.49], "Si239": [2.56, -0.27, 1.82], "Ti124": [0.49, -2.54, -2.02], "O255": [0.04, 1.75, 2.81], "N114": [-2.37, 1.34, -1.95], "N107": [1.77, 2.14, -1.96], "N112": [2.52, -2.03, -1.41], "O142": [2.63, -1.89, 1.57], "N121": [-1.52, -2.8, -1.98], "O224": [1.88, 0.03, 3.27], "Si259": [3.16, -2.41, 0.14]}, "PBEsol's initial-state changes of the near atoms' lines, with no hole, eV": {"O208 1s": 0.71, "O263 1s": 0.88, "Ti118 2p": -0.82, "Ti125 2p": -0.18, "Ti117 2p": -0.75, "Si160 2p": 0.54, "Si239 2p": 0.39, "Ti124 2p": -0.21, "O255 1s": 0.43, "N114 1s": 0.06, "N107 1s": 0.15, "N112 1s": 0.29, "O142 1s": 0.28, "N121 1s": -0.03, "O224 1s": 0.32, "Si259 2p": 0.17}}], "agreement_of_the_functionals_on_the_changes": {"margin": 0.1, "all methods": {"on_each_atom's_sign": {"agree": 2, "disagree": 0}, "on_each_pair's_order": {"agree": 1, "disagree": 0}}, "LAK against r²SCAN": {"on_each_atom's_sign": {"agree": 2, "disagree": 0}, "on_each_pair's_order": {"agree": 1, "disagree": 0}, "mean_difference": -0.025, "mean_absolute_difference_as_percent_of_the_mean_size": 2.4, "mean_absolute_difference_in_changes_between_atoms_as_percent_of_their_mean_size": 0.5}, "PBEsol against r²SCAN": {"on_each_atom's_sign": {"agree": 2, "disagree": 0}, "on_each_pair's_order": {"agree": 1, "disagree": 0}, "mean_difference": 0.035, "mean_absolute_difference_as_percent_of_the_mean_size": 3.4, "mean_absolute_difference_in_changes_between_atoms_as_percent_of_their_mean_size": 3.4}}, "median minutes for one hole on 32 CPUs, with each functional starting from the last one's orbitals": {"PBEsol": 10.9, "r²SCAN": 6.2, "LAK": 5.9}, "run_times": ["single points of the ground state in VASP, in PBEsol, then r²SCAN, then LAK, 2 runs (266 atoms): 912 to 2,598 s each on 32 vCPUs (AMD EPYC).", "single points with a core hole in VASP, in PBEsol, then r²SCAN, then LAK, 9 runs (266 atoms): 1,004 to 2,036 s each on 32 vCPUs (AMD EPYC, Intel Xeon)."]}